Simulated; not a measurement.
{"formula": "Ba2MgMoO6", "space_group": "Fm-3m", "property": "point defect", "of": {"defect": "Nb on Mo's site"}, "method": {"name": "r²SCAN supercell at one k-point, searched from several starting structures in PBEsol, relaxed in VASP, given its energies by single points in our DFT code, corrected for its size, and set against HSE06's band edges", "program": "VASP 6.6.1 for the supercells' structures, with our DFT code for their energies, our DFT code for the band edges and the permittivity, and pydefect 0.10.1 for the correction", "known_error": "Twenty-four acceptors' levels were 0.26 eV from measured ones on average, and mostly too deep, and localised holes were up to 0.8 eV too deep; formation energies were 0.5 eV off for Schottky and Frenkel pairs, nearly all in halides, and a like calculation of neutral oxygen vacancies was 0.8 eV off. All those tests but the oxygen vacancies' had VASP's energies for the supercells, and not our DFT code's. The cells weren't relaxed again in our DFT code, which would usually change the energies only slightly. A capture's relaxation and emission peak are more sensitive to that."}, "notes": ["Charges from +1 to −1 were calculated, in a supercell of 60 atoms whose images lie 9.9 Å apart. There, at one mean-value k-point, away from Γ, VASP relaxed nine defect structures with PBEsol, and then, with r²SCAN, the best at each charge that the defect held. A relaxation stops, often at its first step in the second functional, once it is predicted to gain under 4 meV more in the first or 8 meV in the second, and that gain is counted. One that runs out of steps may have up to 50 meV left. The size correction (after Kumagai and Oba) uses a static permittivity of 23.", "Where Nb has a partly filled d or f shell, its levels are less sure, since r²SCAN misplaces such a shell.", "This Nb has no valence electron left to give once the defect's charge is −1, so at +1 the further holes are on the host's atoms. Only the nearest neighbours are listed, so longer bonds may be left out. In such a compound of Mo, HSE06's gap may be too wide as well as too narrow, and the levels' depths err with it. The edges' error also passes into the formation energies of charged states, and of those with a shallow or localised carrier.", "The remaining notes are on the crystal's structure and ground state.", "The gap in r²SCAN is typically 20 to 30% too narrow, by our tests."], "structure": {"cell": {"a": 8.098}, "sites": [["Ba", "8c", 0.25, 0.25, 0.25], ["Mg", "4a", 0, 0, 0], ["Mo", "4b", 0.5, 0.5, 0.5], ["O", "24e", 0.2618, 0, 0]], "relaxed_in": "r²SCAN", "starting_structure": "a calculated one from the Materials Cloud three-dimensional crystals database, as copied in the data set Massive Atomic Diversity"}, "values": {"host_band_gap_eV": 3.46, "stable_charges": null, "transition_levels": [{"charges": "+1/0", "above_valence_band_eV": null, "below_conduction_band_eV": null}, {"charges": "0/-1", "above_valence_band_eV": null, "below_conduction_band_eV": null}], "formation_energy_with_fermi_level_at_valence_band_top_eV": {"+1": null, "0": 1.05, "-1": 1.95}, "formation_energy_with_fermi_level_in_mid_gap_eV": 0.23, "growth_for_these_energies": {"favours_the_defect": "most", "chemical_potentials_from_elements_at_0_K_eV": {"Nb": -10.11, "Mo": -8.63}, "in_equilibrium_with": ["O₂ gas at 1000 K and 1 bar", "solid MgO from the Materials Project", "solid BaO from the Materials Project", "solid Ba₃MgNb₂O₉ from the Materials Project"]}, "unpaired_electrons": {"+1": null, "0": 1, "-1": 0}, "capture_of_a_carrier": {"charge_before": 0, "captures": "electron", "zero_phonon_line_eV": 2.55, "relaxation_energy_eV": 0.92, "mean_phonon_energy_meV": 51, "huang_rhys_factor": 17.8, "classical_barrier_to_nonradiative_capture_eV": 0.72, "emission_peak_if_radiative_eV": 1.63, "emission_width_at_300_K_eV": 0.59}}, "ground_state": {"method": "r²SCAN", "program": "our DFT code", "energy_above_hull_meV_per_atom": 0, "magnetic_order": "none"}, "notes_on_the_results": {"notes": ["Aligned by the mean electrostatic potential, HSE06's valence-band top lies 0.75 eV below r²SCAN's, and its conduction-band bottom 0.24 eV above r²SCAN's, whose gap is 2.47 eV with the supercell's settings. Unless it is said below, a deep level stays put while those edges move, so its depth changes by that edge's shift.", "The formation energies and levels are from single points in our DFT code with r²SCAN, at the same k-point, on the structures that VASP relaxed: the perfect cell's and the defect's at charges of +1, 0 and −1, and also as the trapped hole distorts it. The elements' energies are our DFT code's too, as the chemical potentials are. The structures, the spins, the orbitals that decide which states count and the relaxation that follows a capture are VASP's. So are r²SCAN's own gap and band edges above, and the energy by which the perfect crystal traps a carrier, which therefore compares only roughly with the energies here.", "The level (+1/0) isn't settled, since if the localised hole comes out too deep, it comes out too near the valence band. At the level (0/−1) the hole is localised on a single O (one with 4 Ba, 1 Mg and 1 Nb neighbours). Its energy is taken from the orbital that it empties, in the distorted cell with that orbital filled, since r²SCAN would spread it out, and moves with the valence-band top from r²SCAN to HSE06.", "At a charge of −1, it has 6 O at 2.01 Å, where Mo had 6 O at 1.93 Å. At a charge of +1, it has 6 O at 1.89 to 2.12 Å, where Mo had 6 O at 1.93 Å, and lies 0.3 Å off the site, and 2 O atoms have moved 0.6 to 0.7 Å off their sites, and two O have formed a bond of 1.54 Å. At a charge of 0 the defect has the localised hole. 67% of its orbital is on one O, with 15% in all on two more O nearby. The first O's bond to Nb, of 2.01 Å, lengthens by 0.18 Å, its bond to Mg, of 2.04 Å, hardly changes, and its 4 bonds to Ba, of 2.84 Å, lengthen by 0.04 Å.", "At a charge of 0 the defect can capture an electron from the conduction-band bottom, which frees 2.55 eV. The atoms then move, by 2.3 amu^½ Å in mass-weighted distance, and give 0.92 eV to phonons, so the emission peaks at 1.63 eV. Of that relaxation, 0.35 eV is the correction for the cell's size, mostly for the ions' polarisation beyond it. The motion and its forces are only those within the cell. By the forces that set off that motion, the phonons' mean energy is 51 meV, and so the Huang–Rhys factor is 18. That makes the band 0.51 eV wide at half its height in the cold, and 0.59 eV at 300 K. The two states' parabolas cross 0.72 eV up, which is the classical barrier to capture without light. Any error in HSE06's gap passes into these energies. Stiff modes rule the phonons' mean energy, so the Huang–Rhys factor is a lower bound. This isn't the light of a transition within Nb's own d or f shells, which wasn't calculated. The electron is taken from its band's edge, though by this method it first traps itself in this crystal, by 0.27 eV, which would lower the zero-phonon line by as much. In our tests in GaN, this method's emission peaks were 0.15 to 0.9 eV too low.", "By this method a hole also traps itself in the perfect crystal, by 0.47 eV, so no more than the rest of its depth binds it to the defect.", "O₂ is taken as no richer than at 1000 K and 1 bar, and all else is at 0 K. With the Fermi level less than 1.50 eV below the conduction-band bottom its energy is below zero, so it would form until it had pushed the Fermi level back.", "With two or more holes, this defect may have a lower structure than the search found, since two O atoms can then bond, and not every pair was tried. So the values that this is likeliest to change aren't given, and the others are for the structures that were found."]}, "run_times": {"this_property": ["Our DFT code, r²SCAN single point (10 atoms, 4×4×4 k-mesh): 5 s on 4 vCPUs (AMD EPYC).", "Our DFT code, HSE06 single point (10 atoms, 4×4×4 k-mesh): 8 s on 16 vCPUs (AMD EPYC).", "Our DFT code, r²SCAN single point with band energies (10 atoms, 5×5×5 k-mesh, bands at 4 k-points): 6 s on 4 vCPUs (Intel Xeon).", "Our DFT code, r²SCAN DFPT Γ-point phonons, permittivity and Born charges with their ground state (10 atoms, 5×5×5 k-mesh, further k-points of its own for the field's response): 22 s on 16 vCPUs (Intel Xeon).", "pydefect, finite-size charge corrections, 15 runs: 2 to 4 s each on 4 vCPUs, summing to 35 s.", "Our DFT code, r²SCAN single point, 5 runs (60 atoms, 1 k-point): from 20 s to 63 s (spin-polarised) on 4 vCPUs (Intel Xeon), summing to 3.2 min.", "Our DFT code, r²SCAN single point with band energies (10 atoms, 5×5×5 k-mesh, bands at 16 k-points): 15 s on 4 vCPUs (Intel Xeon).", "Its runs, timed or not, include those on the perfect crystal, and any on an element, but not those behind its hull of competing phases."]}}